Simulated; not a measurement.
{"formula": "K2MgCrF6", "space_group": "I4/mmm", "property": "relaxed structure and formation energy", "method": {"name": "r²SCAN+U (U = 1 eV on Cr)", "program": "our DFT code", "known_error": "On oxides and halides with a U in our tests, it missed measured formation enthalpies by 0.03 eV per atom and volumes by 1% on average. Its competing phases and elements may have used any of our builds. Put on one zero, their energies agreed within 0.13 meV per atom in nine of ten, but about one magnetic run in fifty ended in another state."}, "notes": ["A learned potential took the relaxation's first steps, and DFT finished it. No distortion of lower symmetry was looked for, except any that an order of spins or orbitals brings, so the crystal may be unstable against one.", "The hull is built from a list of measured and predicted phases of these elements, in the same method. Most of those were relaxed by a learned potential and then loosely by DFT, which in a few left the potential's cell as it was.", "The energies of the metals with a U, and of O₂, F₂ and Cl₂, each have a shift that is fitted to measured formation enthalpies.", "In our tests on fluorides of Cr and Co, the method favoured the metal's higher valence by about 0.2 eV per metal atom, which bears on the energy above the hull.", "A label such as F1 counts that element's sites, in the structure's order.", "The formation energy is relative to bcc K, hcp Mg, Cr's fitted energy and F₂'s fitted energy.", "Our list of phases has no other structure of this formula, so none was compared.", "In our tests on five chlorides and bromides, the gap in r²SCAN with a U was up to 1.5 eV too narrow. We have tested no fluoride, whose gap may be several eV too narrow.", "r²SCAN+U can choose the wrong magnetic order, or give one to a crystal that really has none."], "caution": "Some of these results are doubtful; see the notes after them.", "values": {"formation_energy_eV_per_atom": -3.225, "energy_above_hull_meV_per_atom": 34, "band_gap_eV": 2.22, "gap_is_direct": false, "least_direct_gap_eV": 2.24, "density_g_per_cm3": 3.27, "volume_Å3_per_atom": 13.63, "magnetic_order": "ferromagnetic", "kind_of_order_is_decided_in_this_method": false, "net_moment_μB_per_formula_unit": 4.0, "dimensions_of_bonding": 3, "is_polar": false, "nearest_neighbours_Å": {"Mg–F": 1.96, "Cr–F": 1.99, "K–F": 2.82}, "neighbours": {"K": "12 F (4 at 2.82 and 8 at 2.93 Å) [KF₁₂ cuboctahedron]", "Mg": "6 F (2 at 1.96 and 4 at 1.99 Å) [MgF₆ octahedron]", "Cr": "6 F (4 at 1.99 and 2 at 2.35 Å) [CrF₆ octahedron, uneven bonds]", "F1": "1 Mg at 1.96 Å, 1 Cr at 2.35 Å and 4 K at 2.82 Å", "F2": "1 Cr at 1.99 Å, 1 Mg at 1.99 Å and 4 K at 2.93 Å"}, "shortest_distances_of_other_pairs_Å": {"K–Mg": 3.54, "K–Cr": 3.54, "K–K": 3.98, "Mg–Cr": 3.98}, "lowest_mixture_of_other_formulas": [{"formula": "K4MgCr2F12", "space_group": "R-3m", "share_of_atoms": 0.633, "formation_energy_eV_per_atom": -3.255, "structure_is_from": "our own calculations"}, {"formula": "KMgF3", "space_group": "Pm-3m", "share_of_atoms": 0.333, "formation_energy_eV_per_atom": -3.59, "structure_is_from": "the Materials Project"}, {"formula": "Cr", "share_of_atoms": 0.033}], "energy_above_that_mixture_meV_per_atom": 34}, "structure": {"cell": {"a": 5.625, "c": 8.617}, "sites": [["K", "4d", 0, 0.5, 0.25], ["Mg", "2a", 0, 0, 0], ["Cr", "2b", 0, 0, 0.5], ["F", "4e", 0, 0, 0.2271], ["F", "8h", 0.2501, 0.2501, 0]], "relaxed_in": "r²SCAN+U (U = 1 eV on Cr)", "before_relaxation": {"source": "a calculated one from the Alexandria database", "space_group": "I4/mmm", "cell": {"a": 5.744, "c": 8.691}, "sites": [["K", "4d", 0, 0.5, 0.25], ["Mg", "2a", 0, 0, 0], ["Cr", "2b", 0, 0, 0.5], ["F", "4e", 0, 0, 0.2289], ["F", "8h", 0.2491, 0.2491, 0]]}}, "repeats": [{"of": "relaxation and ground state", "report": ["VASP relaxed K₂MgCrF₆ again in r²SCAN+U, from our DFT code's structure and magnetic order, with VASP's own PAW files. Our DFT code's values are in brackets.", "It has space group I4/mmm, with a = 5.619 Å (5.625 Å), c = 8.596 Å (8.617 Å), and no atom shifted by more than 0.004 Å within the cell.", "Formation energy: −3.216 eV per atom (−3.225).", "Volume: 13.57 Å³ per atom (13.63).", "Gap: 2.20 eV (2.22).", "Net moment: 4.00 μB per formula unit (4.00).", "Largest site moment: 3.13 μB (3.12).", "VASP's U acts within its atomic spheres, on other orbitals than our DFT code's, so the codes differ more than they would without a U. VASP's fitted energies for Cr and F were matched to our DFT code's results, so the formation energies agree partly by construction.", "The repeat ended in the magnetic order that it was started in.", "VASP can't search for the lowest filling of the d orbitals, so it was started from the one that our DFT code found, and kept that. Started from free atoms instead, it finds the same filling."], "run_times": {"this_calculation": ["The learned potential PET-OMat, finite-difference Hessian to precondition DFT's relaxation (10 atoms): 9 s on 4 vCPUs (Intel Xeon)."]}}], "notes_on_the_results": {"notes": ["The lowest orders that were compared lie within 1 meV per magnetic atom of each other, so in this method the crystal would order only below about 10 K, if at all, unless other pairs of spins couple more strongly.", "Through its 6 F, Mg shares corners with 6 Cr. Through its 6 F, Cr shares corners with 6 Mg. That count leaves out K.", "The lowest calculated mixture of competing phases rests on the fitted energy of Cr, with which that metal's compounds are usually off by 0.1 eV for each of its atoms, and seldom by over 0.3. Alloys and other metal-rich compounds of Cr are left out in r²SCAN+U, and one of them might lower the mixture.", "The magnetic order is undecided, since the lowest states are too close to rank with confidence.", "The gap depends on the order: in r²SCAN+U and on the same k-points, another state, with opposed spins and no net moment, has a gap that is 0.16 eV wider.", "Occupations of the d shells' natural orbitals, out of 1 for each spin, with U = 1 eV on Cr: Cr, majority 0.99 × 2, 0.98, 0.96, 0.17 and minority 0.13, 0.07, 0.06, 0.04 × 2.", "The electrons with a U may settle in several states, and this is the lowest that a search found in this cell.", "The band gap is indirect, from Γ to the zone-boundary point k = (0.5, 0.5, 0.5). Both edges of the gap belong to the majority spin. The least direct gap within one spin lies at the zone-boundary point k = (0.5, 0.5, 0.5). Here k is in the reciprocal axes of the conventional cell."]}, "run_times": {"relaxation_and_ground_state": ["The learned potential PET-OMat, first guess at the structure, which DFT may not use (10 atoms): 8 s on 4 vCPUs (AMD EPYC).", "Our DFT code, r²SCAN+U single point, 10 runs (spin-polarised): from 8 s (10 atoms, 4×4×4 k-mesh, light settings) to 26 s (10 atoms, 432 k-points) on 4 vCPUs (Intel Xeon), summing to 2.5 min.", "Our DFT code, r²SCAN+U single point (20 atoms, 216 k-points, spin-polarised): 26 s on 16 vCPUs (Intel Xeon).", "Our DFT code, r²SCAN+U search for the lowest filling of the orbitals, 2 runs (10 atoms, 16 k-points, spin-polarised, light settings): 3 to 8 s each on 4 vCPUs.", "Our DFT code, r²SCAN+U relaxation (10 atoms, 75 k-points, spin-polarised, 6 steps): 26 s on 4 vCPUs (Intel Xeon).", "Our DFT code, r²SCAN+U single point with band energies (10 atoms, 432 k-points, bands at 62 k-points, spin-polarised): 12 s on 16 vCPUs (Intel Xeon).", "Our DFT code, r²SCAN+U single point with band energies (10 atoms, 432 k-points, bands at 16 k-points, spin-polarised): 29 s on 4 vCPUs (Intel Xeon).", "Together these used 25 vCPU-minutes."]}}